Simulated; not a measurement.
{"formula": "Cr2AlB6", "space_group": "P6/mmm", "property": "Bader charges", "method": {"name": "r²SCAN, with Bader's analysis of the density", "program": "our DFT code", "known_error": "In our tests on over 100 crystals, our DFT code's and VASP's mean charges of an element differed by 0.01 e in the median, and by about 0.3 e at most, in perchlorates, where our DFT code's match a calculation with all the electrons."}, "notes": ["A Bader charge is not an oxidation state: in a salt it's usually smaller, and in an alloy it also counts how the atoms share the space.", "Our own script averages the atoms' charges, and gives any maximum of the density on a bond between two like atoms of a non-metal or metalloid to those atoms.", "Electrons between the atoms, as in an electride, count as an atom's unless the density has a maximum there.", "The remaining notes are on the crystal's structure and ground state.", "r²SCAN puts the magnetic metals Cr, Fe and Co too low in energy beside many of their compounds, so one that has been made can seem unstable, most of all where that element is among its competing phases.", "r²SCAN can give a metal moments that are too large, or that the real one lacks, and can choose the wrong order."], "structure": {"cell": {"a": 5.137, "c": 3.108}, "sites": [["Cr", "2c", "1/3", "2/3", 0], ["Al", "1a", 0, 0, 0], ["B", "6k", 0.3343, 0, 0.5]], "relaxed_in": "r²SCAN", "starting_structure": "a calculated one from the Alexandria database"}, "values": {"mean_charges_e": {"Cr": 1.1, "Al": 2.45, "B": -0.77}, "mean_basin_volumes_Å3": {"Cr": 8.5, "Al": 3.7, "B": 8.4}}, "ground_state": {"method": "r²SCAN", "program": "our DFT code", "energy_above_hull_meV_per_atom": 24, "magnetic_order": "ferromagnetic"}, "run_times": {"this_property": ["Our DFT code, r²SCAN single point with Bader charges (9 atoms, 1,600 k-points, spin-polarised): 35 s on 4 vCPUs (AMD EPYC)."]}}